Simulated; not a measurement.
{"formula": "Y3Ga2Si3", "space_group": "Cmcm", "property": "electric field gradients and quadrupole couplings", "method": {"name": "r²SCAN", "program": "dft", "known_error": "In our tests on 74 crystals, 83 quadrupole couplings of various elements lay typically 10% from the measured ones, and within 25% four times in five, though small ones can be far off."}, "notes": ["The gradients are for atoms at rest. Vzz is the tensor's principal value of largest size. A coupling is the size of eQVzz/h, for the isotope's tabulated quadrupole moment Q (Stone, IAEA, INDC(NDS)-0833, 2021). A site's number counts its element's sites in the structure's order."], "caution": "Some of these results are doubtful; see the notes after them.", "values": {"sites": {"Y1": {"Vzz_1e21_V_per_m2": -2.42, "asymmetry": 0.68}, "Y2": {"Vzz_1e21_V_per_m2": 1.19, "asymmetry": 0.45}, "Ga": {"Vzz_1e21_V_per_m2": -3.6, "asymmetry": 0.16, "Vzz_axis": "at 87° to its shortest bond (to Si)", "isotope": "69Ga", "quadrupole_coupling_size_MHz": 14.9, "highest_NQR_line_MHz": 7.49}, "Si1": {"Vzz_1e21_V_per_m2": 3.13, "asymmetry": 0.54}, "Si2": {"Vzz_1e21_V_per_m2": -2.03, "asymmetry": 0.12}}}, "structure": {"cell": {"a": 4.079, "b": 10.725, "c": 14.94}, "sites": [["Y", "4c", 0, 0.0636, 0.25], ["Y", "8f", 0, 0.3592, 0.0931], ["Ga", "8f", 0, 0.3524, 0.6216], ["Si", "4c", 0, 0.7922, 0.25], ["Si", "8f", 0, 0.0758, 0.0543]], "relaxed_in": "r²SCAN", "starting_structure": "a calculated one from the Alexandria database"}, "ground_state": {"method": "r²SCAN", "program": "dft", "energy_above_hull_meV_per_atom": 74, "magnetic_order": "none"}, "notes_on_the_results": {"notes": ["By Löwdin's projections, Ga's p orbital along the axis of Vzz holds 0.97 electrons, and the two across it 0.76 each on average. These counts move charge from anions to cations, so they compare only between sites with like neighbours, and to about 0.03 electron. In our tests such counts followed large changes of a gradient, but not always those of about 10%.", "At Y1, Y2, Si1 and Si2, a coarser mesh of k-points may change the gradient by up to a quarter, or by 0.04 × 10²¹ V/m² where it is small."]}, "run_times": {"this_property": ["r²SCAN single point with electric field gradients, 2 runs (16 atoms): 11 s (288 k-points) and 16 s (576 k-points) on 16 vCPUs (AMD EPYC).", "r²SCAN single point (16 atoms, 288 k-points): 19 s on 16 vCPUs (AMD EPYC).", "Together these used 12 vCPU-minutes."]}}